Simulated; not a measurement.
{"fragment": "Al(acac)(CH3)", "formula": "AlC6H10O2", "abbreviations": {"acac": "acetylacetonate, C5H7O2"}, "face": "Rh(111)", "about": "Part of a network of reactions for the thermal atomic layer deposition of Rh on itself. The slab was cut from the crystal at rev-vdW-DF2's lattice (a = 3.811 Å), and is 6.6 Å thick, with its lowest 50% of atoms held. In rev-vdW-DF2's tests of this slab with Cl, CO and an adatom, a finer k-mesh than the energies' moved an energy of adsorption by up to 0.01 eV (0.6%), a wider cell (where the site was the same) by 0.04 eV (2.1%), and more held layers by 0.06 eV (3.0%), where the percentages are of those energies' mean size. The clean slab has no moment in rev-vdW-DF2, but r²SCAN+rVV10 has a magnetic state that is 3 meV an atom lower, which isn't used.", "method": "Plane-wave PAW DFT. rev-vdW-DF2 made the structures and vibrations, from starts that learned potentials proposed, and r²SCAN+rVV10, optB88-vdW and RPBE are single points on those structures. optB88-vdW is close kin to rev-vdW-DF2, so their agreement shows little, and RPBE has no dispersion, so it binds large fragments too weakly. A star marks what is adsorbed. Each fragment is alone in its cell on a clean face, where a film that grows is crowded and rough. Energies are electronic, with no zero-point energy unless they say so. The slab is Rh64, with its lowest 32 atoms held, in a cell of 1.01 nm² by 25 Å, with a dipole correction. Its k-mesh is 2×2 shifted for structures and 3×3 shifted for energies, which are extrapolated from a Gaussian smearing of 0.2 eV. Each energy had a search for lower electronic states. rev-vdW-DF2's also tested for a magnet, and the other methods have spin only where it found one. Free molecules and solids were relaxed in rev-vdW-DF2 too, in cells and meshes of their own, and each method has one cutoff for them and the slab. Atoms count as bonded within 1.22 times the sum of their covalent radii plus 0.1 Å, and hollows of different stacking aren't told apart. Wavenumbers are with the slab held still, so by the reduced mass the stretch of a bond to one of its atoms is too low, by up to about half where that atom is much the lighter.", "search": "The learned potential PET-MAD relaxed 112 starts, which were made by docking it at random sites. It then tried 96 changes to the lowest. Another learned potential relaxed 144 more starts. DFT relaxed 5 of the proposed structures.", "known_errors": ["Against 9 binding energies of H, O and small molecules on Ru, Rh and Ir, derived from measurements, the mean absolute error was 0.33 eV (29% of the mean size) in rev-vdW-DF2, 0.49 (43%) in r²SCAN+rVV10, 0.33 (29%) in optB88-vdW and 0.29 (25%) in RPBE. In rev-vdW-DF2, all of them were too strong. RPBE's error is mostly that of NH₃ and two alkanes, which it binds too weakly or not at all. In rev-vdW-DF2, 7 differences between them of over 0.2 eV (0.61 on average) were 25% off, and 100% had the right sign. So rev-vdW-DF2 missed our pass mark (0.2 eV and 25%, with differences under 50% off and 85% right in sign). Trends between faces are barely tested. No measured case had a halogen, a precursor or a large ligand, or was on Mo or a compound.", "In all 26 whole reactions that were checked against tabulated enthalpies (of metal halides, carbonyls and RuO₄), all four methods put the way from the gaseous precursor to the film too far uphill, by a mean 1.6 to 1.9 eV a molecule (47% to 57% of the mean size). Their spread doesn't show this error, and how it's shared among the steps is unknown.", "A random 75 early fragments were searched again, about three times as hard and from another seed. In rev-vdW-DF2 that found a state over 0.1 eV lower (3% of a mean formation energy) in 6 of them, by at most 0.8 eV. The larger ones among them had had about 50 to 65 starts on PET-MAD, where later ones have 112."], "first_starts_that_became_something_else_on_PET-MAD": {"Al(CH3C(O)CC(CH3)O)(CH3)* + H*": 4, "Al(cyclo[C(CH3)(O)C(CH3)(O)CH])(CH3)*": 1, "AlH(CH3C(O)CC(CH3)O)(CH3)*": 1, "Al(CH3CCHC(CH3)O)(CH3O)*": 1, "others": 1}, "formation_energy_eV": {"reaction": "Al(solid) + 6 CH4(g) + 2 H2O(g) → Al(acac)(CH3)* + 9 H2(g)", "rev-vdW-DF2": 1.76, "r²SCAN+rVV10": 1.93, "optB88-vdW": 1.47, "RPBE": 4.98, "range": "3.51 eV, 138% of their mean size (0.46 eV without RPBE)", "signs": "agree"}, "in_rev-vdW-DF2": {"bonded": "Al to 3 Rh; C to 1 Rh (×3); O to 1 Rh (×2)", "bonds_to_the_slab_Å": {"Al1–Rh(s)": [2.6, 2.6, 2.83], "C10–Rh(s)": [2.18], "O11–Rh(s)": [2.26], "C12–Rh(s)": [2.17], "C14–Rh(s)": [2.17], "O19–Rh(s)": [2.14]}, "own_bonds_Å": {"Al1–C2": 1.96, "C6–C10": 1.51, "Al1–O11": 1.84, "C10–O11": 1.38, "C10–C12": 1.44, "C12–C14": 1.47, "C14–C15": 1.51, "Al1–O19": 1.86, "C14–O19": 1.4}, "bader_charge_e": 0.22, "bader_charges_e": {"Al1": 2.28, "C2": -0.69, "C6": 0.03, "C10": 0.49, "O11": -1.24, "C12": -0.09, "C14": 0.44, "C15": 0.03, "O19": -1.2}, "work_function_eV": {"clean": 5.43, "with_it": 4.54}, "d_band_centre_of_the_bonded_atoms_when_clean_eV": -1.77, "largest_move_of_a_slab_atom_Å": 0.19, "wavenumbers_cm-1": "59 83 87 96 103 122 170 181 206 234 246 250 259 286 303 339 382 391 460 480 548 574 630 642 659 668 808 828 869 935 988 991 1001 1052 1156 1159 1190 1235 1344 1350 1386 1387 1389 1401 1413 1418 1420 2860 2899 2931 2932 2989 3010 3011 3022 3026 3035", "poses_and_their_eV_above_it_on_the_structures_mesh": [["Al to 3 Rh; C to 1 Rh (×3); O to 1 Rh (×2)", 0.0], ["Al to 3 Rh; C to 1 Rh (×2); O to 1 Rh", 0.23], ["Al to 1 Rh; C to 1 Rh (×2); C to 2 Rh", 0.27]], "structure_Å": "Al1 0.00 0.00 2.16; C2 -1.01 -0.56 3.74; H3 -1.19 -1.64 3.72; H4 -0.46 -0.31 4.66; H5 -1.99 -0.06 3.78; C6 2.06 3.50 2.88; H7 3.09 3.88 2.79; H8 1.80 3.40 3.95; H9 1.37 4.24 2.44; C10 1.91 2.15 2.22; O11 0.59 1.74 2.23; C12 3.03 1.25 2.19; H13 3.97 1.67 2.57; C14 3.00 -0.22 2.13; C15 3.86 -0.97 3.12; H16 3.86 -2.05 2.88; H17 4.89 -0.61 3.11; H18 3.44 -0.84 4.14; O19 1.70 -0.75 2.07; Rh(s) -1.44 -0.47 0.05; Rh(s) 1.30 -0.54 -0.02; Rh(s) -0.07 1.91 0.07; Rh(s) 2.64 1.95 0.17; Rh(s) 3.93 -0.45 0.18"}, "run_times": ["a search for a fragment's poses with the learned potential PET-MAD (83 atoms): 1,213 s on 16 vCPUs (Intel Xeon).", "relaxations with a learned potential, and not DFT (83 atoms): 23 s on one shared H100.", "rev-vdW-DF2 relaxation of a slab, 6 runs (64 to 83 atoms): 27 to 338 s each on 16 vCPUs (AMD EPYC, Intel Xeon).", "rev-vdW-DF2 single point on a slab, with a search for lower electronic states, 3 runs (64 to 83 atoms): 18 to 870 s each on 16 vCPUs (AMD EPYC, Intel Xeon).", "r²SCAN+rVV10 single point on a slab, with a search for lower electronic states, 2 runs (64 to 83 atoms): 101 to 206 s each on 16 vCPUs (AMD EPYC).", "optB88-vdW single point on a slab, with a search for lower electronic states, 2 runs (64 to 83 atoms): 40 to 84 s each on 16 vCPUs (AMD EPYC, Intel Xeon).", "RPBE single point on a slab, with a search for lower electronic states, 2 runs (64 to 83 atoms): 29 to 106 s each on 16 vCPUs (AMD EPYC, Intel Xeon).", "rev-vdW-DF2 force constants of an adsorbate by finite differences in the DFT code, 4 runs (83 atoms): 504 to 1,446 s each on 16 vCPUs (AMD EPYC, Intel Xeon)."]}